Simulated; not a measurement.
{"formula": "Li2GeO3", "space_group": "Cmc2_1", "property": "point defect", "of": {"defect": "F on O's site", "site": ["O", "8b", 0.1532, 0.1813, 0.3974]}, "method": {"name": "r²SCAN supercell at one k-point, searched from several starting structures in PBEsol, corrected for its size, and set against HSE06's band edges", "program": "VASP 6.6.1, with our DFT code for the band edges and the permittivity, and pydefect 0.10.1 for the correction"}, "notes": ["The remaining notes are on the crystal's structure and ground state.", "The gap in r²SCAN is typically 20 to 30% too narrow, by our tests."], "caution": "Some of these results are doubtful; see the notes after them.", "values": {"host_band_gap_eV": 5.67, "stable_charges": [1, -1], "transition_levels": [{"charges": "+1/-1", "above_valence_band_eV": 4.04, "below_conduction_band_eV": 1.63}], "formation_energy_with_fermi_level_at_valence_band_top_eV": {"+1": -2.25, "0": 1.96, "-1": 5.84}, "formation_energy_with_fermi_level_in_mid_gap_eV": 0.59, "growth_for_these_energies": {"favours_the_defect": "most", "chemical_potentials_from_elements_at_0_K_eV": {"F": -4.06, "O": -2.73}, "in_equilibrium_with": ["elemental Ge", "solid Li₄Ge₅O₁₂ from the Materials Project", "solid LiF from the Materials Project"]}, "capture_of_a_carrier": {"charge_before": -1, "captures": "hole", "zero_phonon_line_eV": 3.88, "relaxation_energy_eV": 1.48, "mean_phonon_energy_meV": 56, "huang_rhys_factor": 26.5, "classical_barrier_to_nonradiative_capture_eV": 0.97, "emission_peak_if_radiative_eV": 2.4, "emission_width_at_300_K_eV": 0.76}}, "structure": {"cell": {"a": 9.583, "b": 5.449, "c": 4.852}, "sites": [["Li", "8b", 0.1755, 0.158, 0], ["Ge", "4a", 0, 0.3209, 0.4912], ["O", "4a", 0, 0.3655, 0.8621], ["O", "8b", 0.1532, 0.1813, 0.3974]], "relaxed_in": "r²SCAN", "starting_structure": "a measured one from the Crystallography Open Database"}, "ground_state": {"method": "r²SCAN", "program": "our DFT code", "energy_above_hull_meV_per_atom": 5, "magnetic_order": "none"}, "notes_on_the_results": {"notes": ["Charges from +1 to −1 were calculated, in a supercell of 72 atoms whose images lie 9.6 Å apart. There, at one mean-value k-point, away from Γ, VASP relaxed 13 defect structures with PBEsol, and then, with r²SCAN, the best at each charge that the defect held. A relaxation stops, often at its first step in the second functional, once it is predicted to gain under 4 meV more in the first or 8 meV in the second, and that gain is counted. One that runs out of steps may have up to 50 meV left. The size correction (after Kumagai and Oba) uses a static permittivity of 5.8 to 7.5 by axis. Of two sites it is on the one that is lowest at a charge of +1, by 1.01 eV in PBEsol. Its other charges were started only there, and on another site its levels may differ.", "Aligned by the mean electrostatic potential, HSE06's valence-band top lies 0.84 eV below r²SCAN's, and its conduction-band bottom 0.35 eV above r²SCAN's, whose gap is 4.48 eV with the supercell's settings. Unless it is said below, a deep level stays put while those edges move, so its depth changes by that edge's shift.", "The level (+1/−1) takes more than one electron at once (negative U), and there the charge 0 lies 0.17 eV higher.", "At a charge of +1, it has 1 Ge at 1.84 Å and 3 Li at 2.09 to 2.12 Å, where O had 1 Ge at 1.72 Å and 3 Li at 1.93 Å. At a charge of −1, it has 3 Li at 1.80 Å, where O had 1 Ge at 1.72 Å and 3 Li at 1.93 Å (of which 1 Ge is now 2.78 Å away), and lies 1.2 Å off the site.", "At a charge of −1 the defect can capture a hole from the valence-band top, which frees 3.88 eV. The atoms then move, by 3.6 amu^½ Å in mass-weighted distance, and give 1.48 eV to phonons, so the emission peaks at 2.40 eV. Of that relaxation, 0.39 eV is the correction for the cell's size, mostly for the ions' polarisation beyond it. The motion and its forces are only those within the cell. By the forces that set off that motion, the phonons' mean energy is 56 meV, and so the Huang–Rhys factor is 27. That makes the band 0.68 eV wide at half its height in the cold, and 0.76 eV at 300 K. The two states' parabolas cross 0.97 eV up, which is the classical barrier to capture without light. Any error in HSE06's gap passes into these energies. This capture is at the level (0/−1), 3.88 eV above the valence-band top and 1.79 eV below the conduction-band bottom. That isn't among the levels above, since the state at a charge of 0 misses being stable by 0.17 eV where it comes nearest. In that state, with one unpaired electron and 57% of the atoms' spin on one Ge and one O, it has 3 Li at 1.86 to 1.89 Å and 1 Ge at 2.26 Å, where O had 1 Ge at 1.72 Å and 3 Li at 1.93 Å, and lies 0.5 Å off the site. Stiff modes rule the phonons' mean energy, so the Huang–Rhys factor is a lower bound. The hole is taken from its band's edge, though by this method it first traps itself in this crystal, by 0.90 eV, which would lower the zero-phonon line by as much. In our tests in GaN, this method's emission peaks were 0.15 to 0.9 eV too low.", "F₂ and O₂ are taken as no richer than at 1000 K and 1 bar, and all else is at 0 K. With the Fermi level less than 2.25 eV above the valence-band top its energy is below zero, so it would form until it had pushed the Fermi level back.", "Only the nearest neighbours are listed, so longer bonds may be left out. HSE06 often makes so wide a gap too narrow, by a few tenths of an eV or, in the widest, by over 2 eV, so levels may lie further from one edge or both than is given, and one just inside the true gap may be missed. The edges' error also passes into the formation energies of charged states, and of those with a shallow or localised carrier.", "The remaining notes are on the crystal's structure and ground state.", "The crystal lies 5 meV per atom above another structure of this formula, one built by analogy with a form of Li₂SnO₃, in space group C2/c."], "on_the_method": {"known_error": "Twenty donors' levels were 0.15 eV from measured ones on average, but the seven deeper than 0.1 eV were 0.4 off and the worst 1.4; formation energies were 0.5 eV off for Schottky and Frenkel pairs, nearly all in halides, and a like calculation of neutral oxygen vacancies was 0.8 eV off."}}, "run_times": {"this_property": ["Our DFT code, r²SCAN single point (12 atoms, 96 k-points): 5 s on 4 vCPUs (Intel Xeon 6975P-C).", "Our DFT code, HSE06 single point with band energies (12 atoms, 48 k-points, bands at 3 k-points): 31 s on 16 vCPUs (AMD EPYC).", "Our DFT code, r²SCAN single point with band energies (12 atoms, 162 k-points, bands at 4 k-points): 13 s on 4 vCPUs (AMD EPYC).", "Our DFT code, r²SCAN DFPT Γ-point phonons, permittivity and Born charges with their ground state (12 atoms, 96 k-points, further k-points of its own for the field's response): 35 s on 4 vCPUs (AMD EPYC 9R45).", "pydefect, finite-size charge corrections, 13 runs: 2 to 3 s each on 4 vCPUs, summing to 33 s.", "Its runs, timed or not, include those on the perfect crystal, and any on an element, but not those behind its hull of competing phases."]}}